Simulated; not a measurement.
{"material": "amorphous WO₃", "defect": "Cl in place of O", "method": "These results are calculated by density functional theory, in the hybrid HSE06 unless a key names another functional. The film is modelled by 6 periodic cells, with no surface, which were chosen from 7 for a low energy and a wide gap. First the learned potential PET-MAD-S 1.6 quenched them from the melt at about 70 K/ps, with springs to keep hot anions from pairing. r²SCAN then aged each by keeping whichever of over 100 local disturbances lowered it, and r²SCAN+rVV10 relaxed it to zero stress. Plain r²SCAN then relaxed its atoms once more. Each site is a random O atom of a cell. The film only relaxes about the defect, and isn't melted or annealed with it, so an impurity that was there during growth may be bonded otherwise. Our plane-wave PAW DFT code relaxed each charge at fixed volume and spin, first in r²SCAN (500 eV) from distorted starts and from the neighbouring charges' structures, and then in HSE06 (450 eV) from the best of those, at Γ. Spin–orbit coupling and zero-point motion are left out. Charged cells have Kumagai and Oba's correction, and vertical levels that of Gake et al., both in our own code, with the film's dielectric constants from perturbation theory in r²SCAN, at Γ in one to three of its cells.", "known_error": "In our tests, mostly on vacancies, H and main-group guests in oxides and nitrides, a site's thermodynamic level in HSE06 moved by 0.05 eV in VASP at the same structures (root mean square), by 0.2 in a cell four times as large, and by 0.2 with 60% more starts, which moved a mean of six sites by 0.1. Most hardly moved, and a few by 1 eV or more. Those starts moved HSE06's vertical levels by 0.4 eV, and formation energies in both HSE06 and r²SCAN by 0.2, apart from two sites in Si₃N₄. Where we compared them, HSE06's gaps of such cells lay from about 1.5 eV under measured ones (SiO₂ and AlN) to about 1 over (Nb₂O₅), so whether a level near an edge is in a real film's gap isn't settled.", "check_against_measurements": "In HSE06, eleven vertical levels in amorphous oxides were 0.9 eV from measured absorption, photoemission and detrapping energies (root mean square), which misses our bar of 0.6, though an absorption also has the attraction that these leave out. The error in a change was 1.2 eV, against 2.1 for predicting none. HSE06's thermodynamic levels in two silicate glasses failed against redox potentials in melts: under 80% of pairs were in order, and changes were worse than predicting none. A melt compensates each charge and these cells don't, and the errors follow the defect's charge, by about 1 eV for each unit.", "definitions": "A level is the Fermi level at which two relaxed charges are equal in energy, whatever barrier lies between them. A vertical level keeps the atoms of its first charge, and has no attraction between electron and hole. Each method's edges are its own highest filled and lowest empty levels of the same cell with nothing added. They can be tail states, and they and the film's own traps can lie on the miscoordinated atoms that a fast quench leaves. U is the level at which a charge gains an electron less that at which it loses one. It is given only at sites where every carrier is on or beside the defect, so its mean needn't be the difference of the mean levels. A carrier counts as spread if under about half of it lies in a sphere of 15 atoms' volume. So small a cell can't hold a shallow, hydrogen-like state. A state with no unpaired electron is spin-restricted. Each method has its own state of each charge, which is the lowest that it found, except that one with a spread carrier has to be 0.7 eV lower to count, and one with a carrier trapped elsewhere 0.5 eV. Charges that weren't tried can be lower, as the film itself can trap further carriers. A bond is any contact within 0.45 Å of the covalent radii's sum that no third atom bridges at over 80°. Formation energies have the Fermi level at the method's own valence edge, and exchange atoms with Cl₂ molecules and O₂ molecules. They leave out what the glass itself gained, where undoing the defect shows a gain. An atom's spin or share is that in its Voronoi cell.", "charges_tried": ["+1", "0", "−1"], "site": "2 of 6", "place_angstrom": [0.21, 10.73, 9.99], "bonds_of_the_O_that_was_there_in_r2scan": "W at 1.78, W at 2.00 Å", "the_host_cells_atoms_by_number_of_bonds_in_r2scan": {"O": {"1": 19, "2": 58, "3": 4}, "W": {"5": 15, "6": 12}}, "structure_before_relaxing_made_from_the_r2scan_host": {"lattice_angstrom": [[9.794, -2.125, -1.981], [-2.135, 13.825, -0.435], [-2.049, -0.356, 15.87]], "positions_angstrom": {"O1": [0.78, 3.39, 9.56], "O2": [3.49, 8.09, 4.12], "O3": [7.04, 2.74, 9.49], "O4": [1.78, 6.83, 13.03], "O5": [-0.27, 7.88, 4.5], "O6": [2.2, 2.24, 11.39], "O7": [0.36, 8.74, 12.01], "O8": [5.17, 2.15, 13.73], "O9": [0.74, 8.05, 9.53], "O10": [2.7, 1.98, 8.86], "O11": [0.16, 4.12, 12.23], "O12": [7.6, 4.04, 3.63], "O13": [1.6, 5.73, 10.34], "O14": [3.06, 12.86, 13.17], "O15": [6.7, 0.85, 7.59], "O16": [-3.79, 3.27, 6.78], "O17": [1.76, 8.35, 6.34], "O18": [1.14, 0.55, 2.62], "O19": [4.11, 7.85, 7.88], "O20": [4.82, 11.45, 7.98], "O21": [-0.67, 11.83, 12.25], "O22": [6.52, 8.84, 3.23], "O23": [2.65, 3.65, 4.34], "O24": [5.3, 9.58, 9.91], "O25": [6.31, 9.47, 0.43], "O26": [5.66, 7.58, 5.26], "O27": [7.62, 1.53, 2.69], "O28": [-0.51, 7.17, 7.31], "O29": [4.57, 9.78, -1.5], "O30": [6.61, 11.49, 11.21], "O31": [6.63, 1.05, 11.46], "O32": [2.16, 10.66, 11.9], "O33": [4.09, 12.03, 10.43], "O34": [2.71, 9.66, 9.32], "O35": [6.29, 10.6, 5.08], "O36": [6.04, -1.4, 5.83], "O37": [7.24, 10.96, 8.69], "O38": [0.91, 2.49, 6.71], "O39": [-0.95, 12.37, 6.04], "O40": [4.49, 6.76, 13.22], "O41": [4.12, 0.53, 11.91], "O42": [4.49, 6.75, 10.45], "O43": [-1.43, 12.28, 0.73], "O44": [1.27, 5.13, 7.83], "O45": [3.73, 10.32, 1.22], "O46": [3.11, 4.63, 12.0], "O47": [-1.84, 11.45, 8.54], "O48": [4.05, 9.77, 6.14], "O49": [-1.33, 9.64, 6.51], "O50": [4.67, 7.76, 1.75], "O51": [3.35, -2.22, 14.69], "O52": [6.8, 6.34, 3.0], "O53": [5.23, 2.81, 2.49], "O54": [-1.17, 12.67, 15.07], "O55": [3.34, 6.13, 5.99], "O56": [4.64, 10.45, 12.72], "O57": [8.07, -0.23, 9.7], "O58": [1.12, 7.19, -2.17], "O59": [-1.34, 3.92, 7.62], "O60": [4.84, 0.87, 9.53], "O61": [8.77, 12.58, -2.27], "O62": [6.22, 11.8, -0.82], "O63": [7.95, -0.48, 4.18], "O64": [2.14, -0.45, 10.26], "O65": [5.45, 3.62, 5.12], "O66": [8.89, 9.77, 1.45], "O67": [9.02, -2.04, 2.27], "O68": [4.41, 5.65, 3.75], "O69": [6.64, -0.77, 1.62], "O70": [-0.5, 9.56, 14.3], "O71": [-0.48, 2.97, 0.3], "O72": [-2.44, 10.33, 10.89], "O73": [-2.66, 11.1, 14.05], "O74": [-1.06, 5.86, 9.65], "O75": [9.3, 0.35, 1.03], "O76": [1.97, 3.11, 1.66], "O77": [3.4, 3.76, 6.96], "O78": [1.06, 7.68, 15.47], "O79": [2.87, 8.23, 11.2], "O80": [6.25, 12.9, 6.28], "W81": [-1.37, 7.89, 5.78], "W82": [4.08, 8.39, 9.59], "W83": [7.8, 10.71, 0.57], "W84": [3.86, 4.46, 5.2], "W85": [0.3, 6.44, 8.84], "W86": [5.02, 11.34, 6.17], "W87": [3.14, 0.95, 10.46], "W88": [7.45, 0.43, 5.83], "W89": [0.37, 7.89, 13.74], "W90": [-0.54, 11.38, 13.96], "W91": [6.66, 1.11, 9.43], "W92": [7.64, 9.24, 4.65], "W93": [8.11, -0.36, 2.34], "W94": [3.12, 11.07, 13.69], "W95": [0.65, 2.07, 1.54], "W96": [-1.53, 11.64, 10.33], "W97": [1.44, 4.02, 11.14], "W98": [1.84, 3.31, 7.85], "W99": [6.46, 2.58, 3.63], "W100": [1.38, 9.58, 10.7], "W101": [4.5, 9.05, 0.44], "W102": [3.37, 8.0, 5.96], "W103": [5.62, 11.82, 9.71], "W104": [3.34, 6.47, 12.02], "W105": [5.26, 7.28, 3.53], "W106": [-3.26, 12.57, 14.91], "W107": [5.8, 0.74, 13.03], "Cl108": [0.21, 10.73, 9.99]}}, "gap_in_hse06_ev": 3.94, "gap_in_r2scan_ev": 2.89, "levels": [{"charges": "+1/0", "above_valence_edge_in_hse06_ev": 3.18, "below_conduction_edge_in_hse06_ev": 0.75, "above_valence_edge_in_r2scan_ev": 2.57, "notes_on_hse06": ["Here the spin changes on the atoms beside the Cl, and hardly on the Cl itself."]}, {"charges": "0/−1", "above_valence_edge_in_hse06_ev": 3.91, "below_conduction_edge_in_hse06_ev": 0.03, "above_valence_edge_in_r2scan_ev": 2.96, "notes_on_hse06": ["Here the spin changes on the atoms beside the Cl, and hardly on the Cl itself."]}], "vertical_levels": [{"from_charge": "0", "to_charge": "+1", "above_valence_edge_in_hse06_ev": 2.13, "below_conduction_edge_in_hse06_ev": 1.8}, {"from_charge": "−1", "to_charge": "0", "above_valence_edge_in_hse06_ev": 2.45, "below_conduction_edge_in_hse06_ev": 1.48}], "u_by_charge_in_hse06_ev": {"0": 0.72}, "states_in_hse06": [{"charge": "+1", "unpaired_electrons": 0, "lowest_of_the_charges_tried_at_fermi_levels": "below 3.18 eV", "formation_energy_in_hse06_ev": -0.23, "formation_energy_in_r2scan_ev": 0.51, "correction_included_in_hse06_ev": 0.1, "bonds_of_the_added_Cl": "W at 2.35, W at 2.61 Å", "unpaired_electrons_tried_in_either_method": [0], "starts": {"HSE06": 2, "r²SCAN": 7}, "largest_force_ev_per_angstrom": 0.022, "relaxed_positions_of_atoms_that_moved_over_0.15_angstrom": {"O1": [0.62, 3.32, 9.6], "O3": [6.56, 2.77, 9.29], "O4": [1.8, 6.81, 13.26], "O6": [1.92, 2.11, 11.45], "O7": [0.6, 8.63, 11.99], "O9": [1.01, 7.96, 9.52], "O10": [2.73, 2.11, 9.0], "O11": [-0.26, 3.96, 12.25], "O12": [7.53, 4.03, 3.83], "O13": [1.33, 5.62, 10.6], "O15": [6.49, 0.71, 7.54], "O18": [1.23, 0.76, 2.56], "O19": [3.97, 7.38, 7.81], "O21": [-0.48, 11.97, 12.15], "O23": [2.49, 3.56, 4.29], "O24": [5.7, 8.23, 9.87], "O25": [6.46, 9.63, 0.49], "O26": [5.61, 7.32, 5.27], "O29": [4.74, 9.92, -1.4], "O31": [6.5, 1.1, 11.37], "O32": [2.32, 10.56, 11.93], "O34": [3.23, 9.36, 9.52], "O36": [6.01, -1.63, 5.76], "O37": [6.99, 10.56, 8.86], "O38": [0.85, 2.43, 6.87], "O40": [4.49, 6.26, 13.22], "O42": [4.05, 6.04, 10.45], "O43": [-1.29, 12.48, 0.7], "O44": [1.19, 5.12, 7.99], "O45": [3.95, 10.4, 1.4], "O46": [2.69, 4.36, 12.32], "O48": [4.22, 9.56, 6.31], "O54": [-1.04, 12.91, 14.91], "O55": [3.03, 6.08, 5.76], "O56": [4.75, 10.58, 12.75], "O57": [7.93, -0.16, 9.65], "O58": [1.15, 7.32, -1.98], "O59": [-1.43, 3.83, 7.75], "O60": [4.64, 0.7, 9.53], "O61": [8.86, 12.75, -2.32], "O62": [6.34, 11.98, -0.82], "O64": [1.92, -0.42, 10.3], "O65": [5.25, 3.56, 5.06], "O66": [9.07, 10.01, 1.41], "O67": [9.16, -1.86, 2.25], "O69": [6.75, -0.66, 1.56], "O70": [-0.4, 9.7, 14.12], "O72": [-1.75, 10.1, 10.83], "O73": [-2.49, 11.25, 14.07], "O74": [-1.17, 6.06, 9.74], "O75": [9.32, 0.5, 0.98], "O76": [1.94, 3.33, 1.58], "O77": [3.23, 3.79, 6.91], "O78": [1.1, 7.94, 15.57], "O79": [3.06, 7.96, 11.36], "W82": [4.14, 7.71, 9.58], "W83": [7.94, 10.9, 0.56], "W84": [3.67, 4.41, 5.13], "W87": [2.97, 0.95, 10.54], "W89": [0.42, 7.98, 13.86], "W90": [-0.43, 11.55, 13.88], "W91": [6.39, 1.1, 9.33], "W94": [3.27, 11.16, 13.72], "W95": [0.68, 2.24, 1.49], "W97": [1.1, 3.91, 11.26], "W100": [1.8, 9.32, 10.81], "W101": [4.67, 9.17, 0.54], "W104": [3.18, 6.11, 12.19], "W106": [-3.11, 12.75, 14.88], "Cl108": [0.83, 10.88, 9.33]}}, {"charge": "0", "unpaired_electrons": 1, "carriers": "on or beside the defect", "lowest_of_the_charges_tried_at_fermi_levels": "above 3.18 eV and below 3.91 eV", "formation_energy_in_hse06_ev": 2.95, "formation_energy_in_r2scan_ev": 3.08, "bonds_of_the_added_Cl": "W at 2.37, W at 2.53 Å", "atoms_with_most_spin": [{"atom": "W100", "spin": 0.67, "from_the_added_atom_angstrom": 2.4, "bonds": "O at 1.75, O at 1.93, O at 1.95, O at 1.97, O at 2.05, Cl at 2.37 Å"}], "other_minima": [{"uncorrected_energy_over_this_in_hse06_ev": 0.13, "unpaired_electrons": 1}], "unpaired_electrons_tried_in_either_method": [1], "starts": {"HSE06": 2, "r²SCAN": 9}, "largest_force_ev_per_angstrom": 0.044, "relaxed_positions_of_atoms_that_moved_over_0.15_angstrom": {"O1": [0.58, 3.33, 9.64], "O3": [6.5, 2.73, 9.3], "O4": [1.84, 6.81, 13.32], "O5": [-0.34, 7.77, 4.6], "O6": [1.85, 2.12, 11.5], "O7": [0.53, 8.69, 12.11], "O9": [0.91, 7.99, 9.61], "O10": [2.74, 2.18, 9.07], "O11": [-0.28, 3.95, 12.32], "O12": [7.53, 4.02, 3.87], "O13": [1.24, 5.63, 10.63], "O15": [6.44, 0.69, 7.54], "O18": [1.2, 0.78, 2.6], "O19": [3.97, 7.36, 7.77], "O21": [-0.5, 11.87, 12.19], "O22": [6.51, 8.76, 3.38], "O23": [2.49, 3.52, 4.32], "O24": [5.66, 8.2, 9.89], "O25": [6.45, 9.64, 0.51], "O26": [5.57, 7.31, 5.31], "O29": [4.78, 9.96, -1.37], "O30": [6.64, 11.65, 11.17], "O31": [6.47, 1.08, 11.38], "O32": [2.34, 10.58, 11.97], "O33": [4.14, 11.82, 10.38], "O34": [3.19, 9.32, 9.44], "O36": [6.01, -1.6, 5.78], "O37": [7.0, 10.52, 8.94], "O38": [0.84, 2.46, 6.94], "O40": [4.52, 6.27, 13.17], "O41": [3.97, 0.61, 11.97], "O42": [3.98, 6.01, 10.41], "O43": [-1.29, 12.5, 0.73], "O44": [1.17, 5.15, 8.05], "O45": [3.92, 10.38, 1.43], "O46": [2.67, 4.37, 12.3], "O48": [4.21, 9.58, 6.27], "O54": [-1.04, 12.86, 14.99], "O55": [2.96, 6.07, 5.74], "O56": [4.77, 10.63, 12.75], "O57": [7.89, -0.16, 9.64], "O58": [1.13, 7.33, -2.06], "O59": [-1.49, 3.85, 7.76], "O60": [4.59, 0.65, 9.55], "O61": [8.88, 12.78, -2.29], "O62": [6.36, 12.03, -0.83], "O64": [1.87, -0.38, 10.35], "O65": [5.24, 3.58, 5.11], "O66": [9.04, 10.03, 1.44], "O67": [9.12, -1.84, 2.26], "O68": [4.3, 5.58, 3.67], "O69": [6.71, -0.65, 1.55], "O70": [-0.45, 9.74, 14.33], "O72": [-1.81, 10.03, 10.82], "O73": [-2.55, 11.31, 14.04], "O74": [-1.26, 6.1, 9.77], "O75": [9.28, 0.52, 0.99], "O76": [1.92, 3.35, 1.62], "O77": [3.21, 3.82, 6.95], "O78": [1.14, 7.97, 15.55], "O79": [3.06, 7.95, 11.35], "W82": [4.1, 7.68, 9.56], "W83": [7.91, 10.9, 0.57], "W84": [3.65, 4.41, 5.16], "W85": [0.18, 6.48, 8.99], "W87": [2.93, 0.97, 10.59], "W90": [-0.43, 11.52, 13.94], "W91": [6.34, 1.07, 9.33], "W94": [3.26, 11.18, 13.74], "W95": [0.67, 2.25, 1.51], "W97": [1.06, 3.91, 11.3], "W98": [1.76, 3.35, 8.01], "W100": [1.83, 9.37, 10.81], "W101": [4.64, 9.16, 0.56], "W104": [3.16, 6.15, 12.2], "W106": [-3.12, 12.78, 14.9], "Cl108": [0.78, 10.95, 9.38]}}, {"charge": "−1", "unpaired_electrons": 0, "carriers": "on or beside the defect", "lowest_of_the_charges_tried_at_fermi_levels": "above 3.91 eV", "formation_energy_in_hse06_ev": 6.86, "formation_energy_in_r2scan_ev": 6.04, "correction_included_in_hse06_ev": -0.08, "bonds_of_the_added_Cl": "W at 2.33, W at 2.37 Å", "other_minima": [{"uncorrected_energy_over_this_in_hse06_ev": -0.37, "unpaired_electrons": 2, "carriers": "some trapped elsewhere in the film"}, {"uncorrected_energy_over_this_in_hse06_ev": -0.35, "unpaired_electrons": 2, "carriers": "some trapped elsewhere in the film"}, {"uncorrected_energy_over_this_in_hse06_ev": 0.15, "unpaired_electrons": 0}], "unpaired_electrons_tried_in_either_method": [0, 2], "starts": {"HSE06": 4, "r²SCAN": 14}, "largest_force_ev_per_angstrom": 0.025, "relaxed_positions_of_atoms_that_moved_over_0.15_angstrom": {"O3": [7.0, 2.57, 9.47], "O7": [0.39, 8.87, 12.14], "O8": [5.32, 2.23, 13.66], "O9": [0.59, 8.09, 9.66], "O10": [2.9, 2.23, 9.0], "O11": [0.05, 4.0, 12.32], "O12": [7.62, 3.96, 3.83], "O13": [1.4, 5.75, 10.49], "O15": [6.66, 0.68, 7.58], "O17": [1.79, 8.54, 6.19], "O19": [4.0, 7.66, 7.74], "O20": [5.1, 11.24, 7.82], "O21": [-0.72, 11.67, 12.3], "O22": [6.44, 8.67, 3.38], "O23": [2.54, 3.5, 4.34], "O24": [5.4, 9.17, 9.78], "O26": [5.47, 7.21, 5.29], "O31": [6.69, 0.85, 11.44], "O32": [2.17, 10.78, 11.79], "O33": [4.21, 11.68, 10.17], "O34": [2.78, 9.53, 9.22], "O35": [6.37, 10.7, 4.79], "O37": [7.37, 10.69, 8.81], "O38": [0.99, 2.51, 6.87], "O39": [-0.82, 12.23, 6.14], "O42": [4.23, 6.55, 10.35], "O44": [1.25, 5.19, 7.97], "O47": [-2.09, 11.43, 8.51], "O48": [4.26, 9.62, 5.99], "O52": [6.75, 6.17, 3.06], "O55": [2.99, 6.1, 5.75], "O57": [8.11, -0.37, 9.63], "O64": [2.14, -0.3, 10.31], "O65": [5.31, 3.61, 5.06], "O68": [4.23, 5.56, 3.58], "O70": [-0.53, 9.6, 14.5], "O72": [-2.05, 9.94, 10.65], "O74": [-1.22, 5.94, 9.63], "O77": [3.35, 3.9, 6.92], "W82": [4.02, 8.2, 9.47], "W84": [3.72, 4.46, 5.06], "W85": [0.22, 6.48, 8.96], "W86": [5.13, 11.21, 6.0], "W91": [6.64, 0.94, 9.41], "W96": [-1.31, 11.4, 10.36], "W98": [1.91, 3.42, 7.94], "W103": [5.8, 11.66, 9.56], "Cl108": [0.58, 10.99, 8.99]}}]}